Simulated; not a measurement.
{"formula": "AcWO4", "space_group": "C2/c", "property": "refractive index and optical absorption", "method": {"name": "r²SCAN+U by independent particles, moved to HSE06's gap, without excitons, local fields, phonons or spin–orbit coupling", "program": "dft", "known_error": "We have no test on magnets, and in our tests on 54 other crystals with direct gaps over 1.2 eV, it missed the refractive index measured below the gap by 3% on average."}, "notes": ["In a magnet one shift for all transitions is crude, and those within an ion's own shell, which colour many such crystals, are missing. If p, d or f levels of W form a band edge, spin–orbit coupling mixes them, which can brighten a weak or forbidden transition, though not one that parity forbids, and can shrink the spread between polarisations.", "Spin–orbit coupling, which is left out, may change the gap and this spectrum.", "The onsets share the error of HSE06's gap. In our one test on a magnet of a 4d or 5d metal HSE06's gap was about 2 eV wider than the measured one, and in 44 magnetic insulators of 3d metals it missed by 0.7 eV on average.", "Coordinates of k are in the reciprocal axes of the conventional cell.", "The remaining notes are on the crystal's structure and ground state.", "The gap in r²SCAN+U may be too narrow, but a U on Mo or W can also open a gap in a crystal that is really a metal.", "The magnetic orders were compared without spin–orbit coupling, which is strong on W, and can change which is lowest.", "r²SCAN+U can choose the wrong magnetic order, or give one to a crystal that really has none.", "A U can give moments to a compound with one d electron that really has none, as it does the metal SrVO₃, and VO₂, whose ions really pair."], "caution": "Some of these results are doubtful; see the notes after them.", "structure": {"cell": {"a": 7.26, "b": 11.851, "c": 5.191, "beta": 128.17}, "sites": [["Ac", "4e", 0, 0.1345, 0.25], ["W", "4e", 0, 0.591, 0.25], ["O", "8f", 0.1267, 0.3008, 0.6385], ["O", "8f", 0.2161, 0.4687, 0.1916]], "relaxed_in": "r²SCAN+U (U = 3 eV on W)", "starting_structure": "a calculated one from the Alexandria database"}, "values": {"refractive_index_at_long_wavelengths": 2.18, "electronic_permittivity": 4.75, "refractive_index_at_589_nm": 2.22, "refractive_index_at_589_nm_by_polarisation": {"at 57° from a": 2.2, "along b": 2.21, "at 19° from c": 2.26}, "birefringence_at_long_wavelengths": 0.131, "birefringence_at_589_nm": 0.069, "abbe_number": null, "onset_of_direct_absorption_at_1_per_μm_eV": 1.63, "onset_above_band_gap_eV": 0.2, "onset_of_direct_absorption_at_10_per_μm_eV": 4.29, "direct_absorption_at_589_nm_per_μm": 0.73, "efficiency_of_an_ideal_solar_cell_0.5_μm_thick_by_direct_absorption_percent": 18.4}, "ground_state": {"method": "r²SCAN+U", "program": "dft", "energy_above_hull_meV_per_atom": 77, "magnetic_order": "antiferromagnetic", "kind_of_order_is_decided_in_this_method": false}, "notes_on_the_results": {"notes": ["Every transition is moved down by 0.12 eV, which makes the least direct gap 1.55 eV, as in HSE06. The band gap in HSE06 is 1.43 eV, and without phonons nothing is absorbed between the two.", "The transition across r²SCAN+U's least direct gap, at the zone-boundary point k = (0, 1, 0), is forbidden or nearly so: its Kane energy 2|p|²/m is under 0.01 eV. No transition at that point up to 3.0 eV higher has a mean Kane energy of 1 eV.", "Some polarisation reaches 1 per μm at 1.58 eV, and at 1.70 eV all of them do, a spread of 0.12 eV. The first polarisation lies along b and the last nearly perpendicular to the ab plane, 90° apart.", "Up to 9 eV, the mean ε₂, smoothed by 0.1 eV, has peaks of 0.41 at 1.8 eV, 0.31 at 2.5 eV, 0.64 at 3.0 eV and 4.4 at 5.8 eV.", "Light of 589 nm lies above the direct gap, so the index there is the real part of a complex one, which we haven't tested and which can change fast with the wavelength. The mean index rises by 0.0546 from 656 to 486 nm, for an Abbe number of 22.4, which doesn't count, since the crystal absorbs at or near those wavelengths.", "Sunlight (AM1.5G) offers 31.8 mA/cm² above the band gap of 1.43 eV, of which a film 500 nm thick on a mirror, with no reflection at its front, absorbs 17.9 by direct transitions. With only the radiative loss of a perfect absorber with that gap, a film's efficiency would be 18.4%.", "HSE06 can hold up moments and open a false gap in a compound of a 4d or 5d metal that is really a metal, as many ruthenates and molybdates are.", "The remaining notes are on the crystal's structure and ground state.", "The lowest calculated mixture of competing phases rests on the fitted energy of W, with which that metal's compounds are usually off by 0.1 eV for each of its atoms, and seldom by over 0.3. Alloys and other metal-rich compounds of W are left out in r²SCAN+U, and one of them might lower the mixture.", "The magnetic order is undecided, since the lowest states are too close to rank with confidence.", "The gap depends on the order: in r²SCAN+U and on the same k-points, another state, with a net moment of 1.0 μB per formula unit, has a gap that is 0.33 eV narrower.", "A U works against bonds between atoms of Mo or W, and favours moments in their place. In this crystal, atoms of Mo or W have moments, and their polyhedra share edges or faces. Not all such neighbours really bond. But if these do, their moments, their couplings and the gap may be false, and a form with shorter bonds may be more stable. An oxide may also seem much more stable than it is: of 36 with such moments, the U lowered the energy above the hull in 28, and by over 100 meV per atom in 11."]}, "run_times": {"this_property": ["HSE06 single point with band energies, 2 runs (12 atoms, 45 k-points, bands at 6 k-points, spin-polarised): 76 s to 2.6 min each on 16 vCPUs (Intel Xeon).", "PBEsol+U single point, 2 runs (12 atoms, 16 k-points, spin-polarised): 26 to 40 s each on 4 vCPUs (Intel Xeon).", "PBEsol+U search for the lowest filling of the orbitals (12 atoms, 16 k-points, spin-polarised, light settings): 84 s on 4 vCPUs (Intel Xeon).", "r²SCAN+U single point with independent-particle optics, 2 runs (12 atoms, 224 k-points, spin-polarised): 63 s (1 k-point for the optics, 52 empty bands) and 25 min (72 empty bands, k·p interpolation between the k-points) on 16 vCPUs (Intel Xeon).", "Together these used 8.3 vCPU-hours."]}}